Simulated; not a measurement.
{"formula": "KBiGeS4", "space_group": "P2_1/c", "property": "lattice thermal conductivity", "of": {"temperature_K": 300}, "method": {"name": "the phonons' Boltzmann equation with three-phonon, four-phonon and isotope scattering, and wave-like tunnelling between branches, on forces from r²SCAN+rVV10", "program": "The DFT code, phono3py 4.13 and FourPhonon 1.3, with our own scripts for the force constants", "known_error": "In our test of r²SCAN near 300 K on 7 crystals with such strongly damped phonons, it was typically a factor of 1.4 from the measured value, and mostly too low."}, "notes": ["The conductivity is a mean over directions, for the perfect lattice as it is at 0 K, whether or not that survives to this temperature.", "The force constants were fitted to the forces in 70 randomly displaced supercells, with Born charges found by perturbation theory with r²SCAN.", "The strongest bonds set the cubic forces' share, which says little of a loosely held atom.", "The carriers' medians are weighted by the heat that each mode carries, and that of the free path needn't be the product of the other two. These medians follow whichever modes still carry the heat, so more scattering can raise them.", "Branches are counted from the lowest at each wavevector.", "The phonons' mesh has 189 wavevectors, and a listed mode's share of the heat is that of all its equivalent wavevectors together. The modes nearest Γ also stand for the longer waves that the mesh misses, so their shares, and those of the lowest frequencies, depend on the mesh.", "Tunnelling between branches is in the conductivity, and is left out of the shares of the heat and of the medians.", "Wavevectors q are in the reciprocal axes of the conventional cell.", "The vibrations are calculated without spin–orbit coupling, which can shift them with such heavy atoms.", "The remaining notes are on the crystal's structure and ground state.", "Without spin–orbit coupling, the gap in r²SCAN+rVV10 of a compound of Pb, Bi or Po can be far wider than the real one, as it is in PbTe and Bi₂Te₃.", "With spin–orbit coupling a gap in r²SCAN+rVV10 is usually too narrow, so it needn't be nearer the real one than the gap without."], "caution": "Some of these results are doubtful; see the notes after them.", "structure": {"cell": {"a": 6.587, "b": 6.751, "c": 17.085, "beta": 107.78}, "sites": [["K", "4e", 0.2266, 0.2486, 0.4655], ["Bi", "4e", 0.2627, 0.2012, 0.2184], ["Ge", "4e", 0.2906, 0.7335, 0.8448], ["S", "4e", 0.08, 0.7487, 0.4226], ["S", "4e", 0.0873, 0.6775, 0.7156], ["S", "4e", 0.4788, 0.5108, 0.1303], ["S", "4e", 0.5043, 0.0011, 0.1394]], "relaxed_in": "r²SCAN+rVV10", "starting_structure": "a measured one from the Crystallography Open Database"}, "values": {"conductivity_W_per_m_K": 0.51, "conductivity_by_axis_W_per_m_K": {"a": 0.67, "b": 0.48, "c": 0.41}, "principal_conductivities_W_per_m_K": [0.37, 0.48, 0.67], "isotopically_pure_conductivity_W_per_m_K": 0.51, "conductivity_in_100_nm_grains_W_per_m_K": 0.46, "conductivity_by_axis_within_one_100_nm_grain_W_per_m_K": {"a": 0.61, "b": 0.45, "c": 0.36}, "frequency_below_which_heat_is_carried_in_100_nm_grains_cm-1": {"50%": 28, "90%": 143}, "percent_of_heat_by_the_lowest_three_branches_in_100_nm_grains": 52, "lattice_thermal_diffusivity_mm2_per_s": 0.35, "isochoric_heat_capacity_MJ_per_m3_K": 1.47, "heat_carriers": {"median_free_path_nm": 12, "median_speed_km_per_s": 1.7, "median_lifetime_ps": 5.0, "percent_of_heat_capacity_that_carries_half_the_heat": 0.48}, "frequency_below_which_heat_is_carried_cm-1": {"50%": 25, "90%": 127}, "percent_of_heat_by_frequency_cm-1": {"0 to 25": 50, "25 to 50": 29, "50 to 75": 6, "75 to 100": 3, "100 to 125": 2, "125 to 150": 2, "150 to 175": 1, "175 to 200": 1, "200 to 225": 1, "over 225": 5}, "percent_of_heat_by_branch": {"1": 23, "2": 25, "3": 9, "4": 9, "5": 7, "6": 2, "7 to 84": 24}, "modes_that_carry_the_most_heat": [{"branch": 2, "at": "q = (1/9, 0, −1/3)", "equivalent_wavevectors": 2, "frequency_cm-1": 14, "speed_km_per_s": 2.0, "lifetime_ps": 25, "percent_of_heat": 3.7}, {"branch": 2, "at": "q = (1/9, 0, 0)", "equivalent_wavevectors": 2, "frequency_cm-1": 13, "speed_km_per_s": 2.4, "lifetime_ps": 19, "percent_of_heat": 3.5}, {"branch": 1, "at": "q = (1/9, 0, 0)", "equivalent_wavevectors": 2, "frequency_cm-1": 11, "speed_km_per_s": 1.9, "lifetime_ps": 28, "percent_of_heat": 3.2}, {"branch": 2, "at": "q = (0, 0, 1/3)", "equivalent_wavevectors": 2, "frequency_cm-1": 13, "speed_km_per_s": 2.2, "lifetime_ps": 16, "percent_of_heat": 3.2}, {"branch": 2, "at": "q = (1/9, 1/7, 0)", "equivalent_wavevectors": 4, "frequency_cm-1": 20, "speed_km_per_s": 2.0, "lifetime_ps": 11, "percent_of_heat": 2.8}, {"branch": 3, "at": "q = (1/9, 0, 1/3)", "equivalent_wavevectors": 2, "frequency_cm-1": 20, "speed_km_per_s": 2.2, "lifetime_ps": 20, "percent_of_heat": 2.7}, {"branch": 1, "at": "q = (0, 1/7, 1/3)", "equivalent_wavevectors": 4, "frequency_cm-1": 18, "speed_km_per_s": 1.8, "lifetime_ps": 11, "percent_of_heat": 2.4}, {"branch": 2, "at": "q = (0, 1/7, 0)", "equivalent_wavevectors": 2, "frequency_cm-1": 13, "speed_km_per_s": 1.7, "lifetime_ps": 19, "percent_of_heat": 2.4}], "heat_capacity_weighted_anharmonic_linewidth_percent_of_frequency": 7.4, "cubic_forces_at_classical_thermal_displacements_percent_of_harmonic": 19, "four_phonon_percent_of_heat_carrying_phonons_scattering": 15, "tunnelling_percent_of_conductivity": 41}, "ground_state": {"method": "r²SCAN+rVV10", "program": "dft", "energy_above_hull_meV_per_atom": 0, "magnetic_order": "none"}, "notes_on_the_results": {"notes": ["The direction of the lowest principal value lies 2° from the normal to a and b.", "The conductivity would be 12% higher without four-phonon scattering, and unchanged in the relaxation-time approximation.", "Our own correction for the longest sound waves, which phono3py's mesh samples poorly, gives 11% of the conductivity.", "The grains' walls are taken to scatter every phonon. The conductivity in grains includes 0.21 W/(m K) of tunnelling, which was calculated again with the walls' scattering added to the modes' widths. The values by axis within one grain include tunnelling.", "Tunnelling isn't calculated again for the mean values without four-phonon scattering and with one isotope of each element, but is held at 0.21 W/(m K).", "By the fitted force constants, the lowest optical mode at Γ is 20 cm⁻¹, moving the atoms mostly along b, with 63% of its kinetic energy on Bi, 23% on S and 12% on Ge; and the lowest mode of the waves that double the cell, at q = (0, 0, 1/2), is 14 cm⁻¹, moving the atoms mostly along b, with 55% of its kinetic energy on Bi, 26% on S and 14% on Ge. Under 40 cm⁻¹ the fit can be off by tens of cm⁻¹, and can hide a weak instability. A mode can be low because its atoms are heavy, so these shares needn't show which atom is held most loosely.", "At 300 K its phonons are strongly damped. Heat then also shifts their frequencies, which is left out, and can change the value by a third or more.", "A separate calculation of its harmonic spectrum, by frozen waves, found no imaginary mode at its own wavevectors."]}, "run_times": {"this_property": ["Drawing of randomly displaced supercells: 4 s on 4 vCPUs (Intel Xeon).", "r²SCAN+rVV10 single point, 74 runs: from 10 s (112 atoms, 2 k-points) to 77 s (140 atoms, 4 k-points) on 16 vCPUs, summing to 41 min.", "r²SCAN DFPT permittivity and Born charges with their ground state (28 atoms, 24 k-points, further k-points of its own for the field's response): 70 s on 16 vCPUs (Intel Xeon).", "phono3py and FourPhonon, phonon Boltzmann transport with three-phonon scattering and randomly sampled four-phonon processes, after a fit of force constants to given forces (28 atoms, 189 three-phonon q-points): 9.3 min on 16 vCPUs (Intel Xeon).", "Together these used 14 vCPU-hours."]}}